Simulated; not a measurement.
{"formula": "W2Ni3Si", "space_group": "P6_3/mmc", "property": "relaxed structure and formation energy", "method": {"name": "r²SCAN", "program": "our DFT code", "known_error": "On magnetic metals in our tests, it missed measured formation enthalpies by 0.08 eV per atom and volumes by 2% on average. Its competing phases and elements may have used any of our builds. Put on one zero, their energies agreed within 0.13 meV per atom in nine of ten, but about one magnetic run in fifty ended in another state."}, "notes": ["A learned potential took the relaxation's first steps, and DFT finished it. No distortion of lower symmetry was looked for, except any that an order of spins or orbitals brings, so the crystal may be unstable against one.", "The values with spin–orbit coupling rest on a further run, with no atom moved and the spins started along c. All the others leave it out. In our tests on six compounds, our DFT code and VASP differed by 0.01 eV per atom on average in the coupling's effect on the formation energy.", "The hull is built from a list of measured and predicted phases of these elements, in the same method. Most of those were relaxed by a learned potential and then loosely by DFT, which in a few left the potential's cell as it was.", "In our tests the cohesive energies of 22 transition metals missed by 0.4 eV per atom on average, and a compound carries its elements' errors in proportion.", "The states at the Fermi level are averaged over about 0.1 eV.", "The formation energy is relative to bcc W, ferromagnetic fcc Ni and diamond Si.", "The relaxed crystal is itself among the listed phases, one from the Materials Project."], "caution": "Some of these results are doubtful; see the notes after them.", "structure": {"cell": {"a": 4.722, "c": 7.471}, "sites": [["W", "4f", "1/3", "2/3", 0.0654], ["Ni", "6h", 0.8304, 0.6608, 0.25], ["Si", "2a", 0, 0, 0]], "relaxed_in": "r²SCAN", "before_relaxation": {"source": "a calculated one from the Materials Project", "space_group": "P6_3/mmc", "cell": {"a": 4.71, "c": 7.501}, "sites": [["W", "4f", "1/3", "2/3", 0.0642], ["Ni", "6h", 0.8308, 0.6616, 0.25], ["Si", "2a", 0, 0, 0]]}}, "values": {"formation_energy_eV_per_atom": -0.303, "energy_above_hull_meV_per_atom": 7, "cohesive_energy_eV_per_atom": 6.06, "band_gap_eV": 0.0, "states_at_fermi_level_per_eV_per_atom": 0.66, "unenhanced_sommerfeld_coefficient_mJ_per_K2_per_mol_of_atoms": 1.55, "density_g_per_cm3": 13.17, "volume_Å3_per_atom": 12.02, "magnetic_order": "ferromagnetic", "kind_of_order_is_decided_in_this_method": false, "net_moment_μB_per_formula_unit": 1.55, "formation_energy_with_spin_orbit_eV_per_atom": -0.292, "band_gap_with_spin_orbit_eV": 0.0, "states_at_fermi_level_with_spin_orbit_per_eV_per_atom": 0.63, "dimensions_of_bonding": 3, "is_polar": false, "nearest_neighbours_Å": {"Ni–Ni": 2.32, "Ni–Si": 2.33, "W–Ni": 2.71}, "neighbours": {"W": "9 Ni (3 at 2.71 and 6 at 2.73 Å), 4 W (1 at 2.76 and 3 at 2.90 Å) and 3 Si at 2.77 Å", "Ni": "4 Ni (2 at 2.32 and 2 at 2.40 Å), 2 Si at 2.33 Å and 6 W (2 at 2.71 and 4 at 2.73 Å) [icosahedron]", "Si": "6 Ni at 2.33 Å and 6 W at 2.77 Å [icosahedron]"}, "shortest_distances_of_other_pairs_Å": {"Si–Si": 3.74}, "lowest_mixture_of_other_formulas": [{"formula": "Ni3Si", "space_group": "Pm-3m", "share_of_atoms": 0.667, "formation_energy_eV_per_atom": -0.437, "structure_is_from": "the Materials Project"}, {"formula": "W", "share_of_atoms": 0.333}], "energy_above_that_mixture_meV_per_atom": -12}, "notes_on_the_results": {"notes": ["Another state ties with parallel spins, which are shown by convention.", "The crystal lies 7 meV per atom above another structure of this formula, one from our own calculations in space group R-3m. That structure has a formation energy of −0.310 eV per atom and 12.0 Å³ per atom, and is listed with 6 atoms in its primitive cell. On its own mesh of k-points, that structure's gap is zero in r²SCAN.", "The magnetic order is undecided, since the lowest states are too close to rank with confidence. DFT often gives a metal weak moments that the real one lacks, so this one's may not be real."]}, "run_times": {"relaxation_and_ground_state": ["Our DFT code, r²SCAN single point, 2 runs (12 atoms, spin-polarised): 5 s (75 k-points) and 29 s (968 k-points) on 4 vCPUs (AMD EPYC 9R45).", "Our DFT code, r²SCAN single point (12 atoms, 847 k-points, spin-polarised): 12 s on 16 vCPUs (AMD EPYC).", "Our DFT code, r²SCAN relaxation (12 atoms, 320 k-points, spin-polarised, 5 steps): 40 s on 4 vCPUs (Intel Xeon 6975P-C).", "Our DFT code, r²SCAN relaxation (24 atoms, 484 k-points, spin-polarised, 4 steps): 48 s on 16 vCPUs (AMD EPYC).", "Our DFT code, r²SCAN single point, 4 runs (12 atoms, light settings): from 9 s (486 k-points) to 20 s (486 k-points, spin-polarised) on 4 vCPUs (AMD EPYC), summing to 64 s.", "Our DFT code, r²SCAN single point, 14 runs (spin-polarised): from 9 s (24 atoms, 243 k-points, light settings) to 60 s (24 atoms, 300 k-points, light settings) on 16 vCPUs (AMD EPYC), summing to 5.7 min.", "Our DFT code, r²SCAN relaxation (24 atoms, 144 k-points, spin-polarised, 5 steps): 30 s on 16 vCPUs (AMD EPYC).", "Our DFT code, r²SCAN single point with band energies (12 atoms, 968 k-points, bands at 138 k-points, spin-polarised): 30 s on 4 vCPUs (AMD EPYC 9R45).", "Our DFT code, r²SCAN single point with density of states (12 atoms, 144 k-points, 1,152-point k-mesh for the density of states, spin-polarised): 22 s on 4 vCPUs (AMD EPYC).", "Our DFT code, r²SCAN+SOC single point with density of states (12 atoms, 144 k-points, 1,152-point k-mesh for the density of states): 10 s on one H100 GPU.", "Together these used 2.1 vCPU-hours and 10 s of an H100."]}}